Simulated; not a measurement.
{"property": "migration barrier of a dopant or an impurity", "host": "LiTaO3", "host_structure": "rhombohedral", "guest": "N", "defect": "interstitial N", "charge": 3, "unpaired_electrons": 0, "choice_of_charge": "A rough first look in r²SCAN tried the charges +3, +1, −1 and −3. This one was taken as the lowest of those over part of the gap. It needn't be the stable one at a given Fermi level.", "definition": "The highest point of the lowest path that was found on which the guest can travel without end in at least one direction, counted from the defect's lowest form (a form is a relaxed local minimum), at a fixed charge and spin. As for diffusion in equilibrium, the path needn't pass through that form, though a guest that starts there has to get out of it first. The guest may take a host atom's site while that atom stays beside it (within 3.3 Å for the lowest form, unless the path has a lower one, and about 4.7 Å on the way, or 0.3 Å more in the larger cell). It leaves out the energy to form the defect, and any trapping at others.", "method": "Plane-wave PAW DFT in our DFT code, on the host's r²SCAN lattice, with the supercell fixed and all atoms free. Forms were relaxed from many starts and joined by climbing-image elastic bands, in r²SCAN at 420 eV, in 80 sites with one mean-value k-point. The search then went on from its low forms and hops in 250 sites with the Γ point. In all it took 173 relaxations and 159 bands in r²SCAN. r²SCAN's barrier is from single points on the deciding structures, at 520 eV with one mean-value k-point. HSE06's adds to each of those the change from r²SCAN to HSE06 in the 80-site cell, where both relaxed the forms and the bands. HSE06 had no search of its own. The barrier has no spin polarisation. Single points at 420 eV, with the searches' k-points, then tested the lowest form and the highest saddle against r²SCAN's triplet and, if that lay under 2.5 eV above, against a start with opposite spins. Warnings about magnetism can come from those. A charged cell has a uniform background, and no correction, which would nearly cancel in a barrier. There is no zero-point, thermal, spin–orbit or added dispersion term.", "known_errors": "Against measured barriers of interstitials, r²SCAN missed 13 in covalent semiconductors, mostly silicon, by 0.11 eV on average (at worst 0.75 too low); 5 of H, Li and He in TiO₂, SnO₂ and In₂O₃ by 0.42 eV on average (at worst 1.15 too low); and 10 loosely measured ones, most in nitrides, by 0.43 eV on average (at worst 1.15 too low). HSE06 did about as well. None was of a halogen or in HfO₂, ZrO₂ or Al₂O₃, and a measured barrier can include trapping or be along a harder direction. The search can miss a lower form or path. A second one, with other random starts and twice the effort, moved 3 of 97 barriers by over 0.1 eV. VASP, on the same structures, came within 0.02 eV of 18 r²SCAN barriers of closed-shell defects in hosts with a gap, on average, and 0.11 at worst.", "migration_barrier_eV": {"r2SCAN": 0.84, "HSE06": 0.95}, "r2SCAN_barrier_is_for_travel": "within the (0 0 1) plane", "directions": {"about": "These are r²SCAN's as relaxed, and those by extent count from form A. Directions and planes are in the conventional cell, and stand for their equivalents, which together may span more dimensions than one path does. All but the lowest had a lighter search, and so are upper bounds.", "r2SCAN_barriers_by_extent_of_travel_eV": {"within the (0 0 1) plane": 0.84, "in all three dimensions": 1.26}}, "path": {"about": "Structures and energies here are r²SCAN's as relaxed, before the final single points, and energies count from form A. A letter stands for all of a form's copies by symmetry, and a hop may be taken either way. Up to five of the lowest forms are listed, with those on the path. Other atoms than those named may lie well off their sites.", "forms": {"A": {"r2SCAN_energy_eV": 0.0, "is": "N between the sites. Nearest to the guest are 2 O at 1.27 to 1.29 Å and 1 Li at 2.06 Å."}, "B": {"r2SCAN_energy_eV": 0.04, "is": "N 0.9 Å from a site of Li, with a displaced Li atom 2.0 Å from it. Nearest to the guest are 2 O at 1.27 to 1.29 Å and 1 Li at 1.99 Å."}, "C": {"r2SCAN_energy_eV": 0.06, "is": "N between the sites. Nearest to the guest are 3 O at 1.43 to 1.44 Å and 1 Li at 2.06 Å."}, "D": {"r2SCAN_energy_eV": 0.08, "is": "N 0.9 Å from a site of Li, with a displaced Li atom 2.0 Å from it. Nearest to the guest are 3 O at 1.43 Å and 1 Li at 1.97 Å."}, "E": {"r2SCAN_energy_eV": 0.12, "is": "N 0.9 Å from a site of Li, with a displaced Li atom 1.9 Å from it. Nearest to the guest are 2 O at 1.26 to 1.29 Å and 1 Li at 1.88 Å."}, "F": {"r2SCAN_energy_eV": 0.17, "is": "N 0.9 Å from a site of Li, with a displaced Li atom 2.0 Å from it. Nearest to the guest are 3 O at 1.44 Å and 1 Li at 2.01 Å."}, "G": {"r2SCAN_energy_eV": 0.18, "is": "N between the sites. Nearest to the guest are 2 O at 1.29 Å."}, "H": {"r2SCAN_energy_eV": 0.19, "is": "N 0.9 Å from a site of Li, with a displaced Li atom 2.0 Å from it. Nearest to the guest are 2 O at 1.28 to 1.32 Å and 1 Li at 2.01 Å."}, "I": {"r2SCAN_energy_eV": 0.22, "is": "N 0.9 Å from a site of Li, with a displaced Li atom 2.0 Å from it. Nearest to the guest are 2 O at 1.28 to 1.29 Å and 1 Li at 2.02 Å."}, "J": {"r2SCAN_energy_eV": 0.47, "is": "N between the sites. Nearest to the guest are 2 O at 1.25 to 1.26 Å."}}, "hops": [{"hop": 1, "between": ["A", "G"], "largest_moves": "N by 1.0 Å", "r2SCAN_energies_along_it_eV": [0.0, 0.12, 0.57, 0.75, 0.37, 0.18]}, {"hop": 2, "between": ["J", "G"], "largest_moves": "Li by 1.2 Å and N by 0.9 Å", "r2SCAN_energies_along_it_eV": [0.47, 0.57, 0.35, 0.29, 0.18]}, {"hop": 3, "between": ["I", "J"], "largest_moves": "N by 0.8 Å", "r2SCAN_energies_along_it_eV": [0.22, 0.43, 0.84, 0.56, 0.47], "is_the_highest": true}, {"hop": 4, "between": ["I", "D"], "largest_moves": "O by 0.6 Å", "r2SCAN_energies_along_it_eV": [0.22, 0.28, 0.36, 0.16, 0.08]}, {"hop": 5, "between": ["H", "D"], "largest_moves": "O by 0.5 Å", "r2SCAN_energies_along_it_eV": [0.19, 0.23, 0.18, 0.1, 0.08]}, {"hop": 6, "between": ["F", "H"], "largest_moves": "N by 0.6 Å", "r2SCAN_energies_along_it_eV": [0.17, 0.23, 0.36, 0.26, 0.19]}, {"hop": 7, "between": ["C", "G"], "largest_moves": "O by 0.6 Å", "r2SCAN_energies_along_it_eV": [0.06, 0.14, 0.29, 0.22, 0.18]}, {"hop": 8, "between": ["A", "C"], "largest_moves": "O by 0.6 Å", "r2SCAN_energies_along_it_eV": [0.0, 0.04, 0.21, 0.1, 0.06]}], "a_sequence_of_hops_that_repeats": [1, 2, 3, 4, 5, 6, 6, 5, 4, 3, 2, 7, 8], "at_the_highest_saddle": "Nearest to the guest are 2 O at 1.24 to 1.27 Å."}, "r2SCAN_as_relaxed_by_sites_in_the_supercell_eV": {"80": 0.87, "250": 0.84, "80, for the larger cell's form and saddle": 0.85}, "structures": {"about": "The cells are the host's r²SCAN ones. The atoms are those within 4.5 Å of the guest, in Å from it, as r²SCAN relaxed them. The saddle needn't lie beside the lowest form.", "space_group": "R3c (161)", "conventional_cell_ang": [[5.137, 0.0, 0.0], [-2.568, 4.449, 0.0], [0.0, 0.0, 13.802]], "supercell_ang": [[0.0, 0.0, -13.802], [0.0, 14.829, 4.601], [12.842, 7.414, -4.601]], "lowest_form": ["N 0.00 0.00 0.00", "O -0.59 -0.86 -0.72", "O 0.62 -0.59 0.97", "Li 0.32 1.04 -1.75", "O -1.51 0.98 1.46", "O 2.15 0.71 -0.91", "Ta 0.29 -2.68 0.18", "Li -2.46 -0.75 0.97", "O -0.77 2.51 -0.92", "O 1.16 2.09 1.43", "Ta 0.08 1.03 2.59", "O 1.77 -2.08 -0.86", "O -1.29 -2.39 1.37", "Li 2.95 -0.69 0.65", "O -2.96 0.69 -0.90", "Ta -2.38 2.26 0.06", "O 1.08 -0.51 -3.17", "Ta -2.51 -0.70 -2.32", "O -1.38 0.58 -3.16", "Ta 2.76 2.27 0.06", "Ta 2.75 -0.74 -2.25", "O -0.74 -0.49 3.65", "Li 0.18 3.74 0.71", "O -3.23 -1.94 -0.86", "O -0.56 -3.83 -0.95", "O 0.81 2.22 -3.21", "O 3.67 0.98 1.40", "O 1.73 3.55 -0.90", "O 1.71 0.57 3.63", "O 1.14 -3.71 1.45", "Li 0.15 -2.22 3.58", "O -1.73 -2.24 -3.15", "O -1.75 3.68 1.41", "Ta 0.17 3.77 -2.27", "Li 0.17 -2.22 -3.82", "O -0.57 2.30 3.75", "O 4.28 -0.91 -0.88"], "highest_saddle": ["N 0.00 0.00 0.00", "O 0.56 0.13 1.10", "O -0.19 1.01 -0.75", "Li -1.47 -0.26 1.78", "O -0.10 -1.82 -1.60", "Ta 1.43 -1.95 -0.46", "O 2.38 -0.45 -1.18", "O -2.04 1.50 1.18", "Li 1.63 1.24 -1.98", "O -2.59 -0.43 -1.22", "Ta -1.20 -0.45 -2.66", "O 0.42 2.75 1.27", "O 0.46 -2.89 1.01", "O -2.18 -1.89 1.16", "Ta -1.24 2.95 0.02", "Ta 1.54 1.62 2.33", "O 0.48 -0.01 -3.47", "O 3.01 1.47 1.12", "Li 1.49 -1.71 2.79", "O 2.88 -1.89 1.08", "O -0.09 1.12 3.44", "O -0.48 -1.65 3.30", "Li 3.89 -0.24 0.47", "O 2.36 2.92 -1.19", "Ta -1.13 -3.20 2.10", "Ta -3.66 -1.71 -0.24", "Li -1.15 -3.41 -1.92", "O 2.33 0.03 3.36", "O -0.12 3.96 -1.15", "O -2.71 2.90 -1.17", "O -2.10 1.04 -3.48", "O 2.22 -3.37 -1.28", "Li -1.16 2.75 3.02", "Li -3.64 1.24 -1.83", "O -2.69 -0.01 3.34", "O 0.78 2.64 -3.47", "O -4.30 -0.23 1.08", "O -1.89 -1.81 -3.65"]}, "warnings_in_any_run_including_those_set_aside": {"cutoff_below_recommended": "The cutoff of 420 eV is below the recommended 500 eV.", "changed_orbitals": "An atom's p, d or f electrons moved to other orbitals or atoms between two SCF runs.", "neb_end_point": "The last end point is at least 0.102 eV higher than another geometry on the same side of the energy maximum, so the barrier from this end point is underestimated.", "barrier_in_doubt": "The path is highest at an end point, so it has no barrier, to the accuracy of force_tolerance.", "lost_moment": "An atom or the cell lost its initial magnetic moment."}, "run_times": ["a first look at one charge, with several r²SCAN relaxations side by side, in our DFT code (81 atoms): 292 s on 16 vCPUs (AMD EPYC).", "a stretch of the search, which is many r²SCAN relaxations and elastic bands, in our DFT code, 5 runs (81 to 251 atoms): 1,301 to 6,505 s each on 16 vCPUs (AMD EPYC).", "r²SCAN single point, in our DFT code, 2 runs (81 atoms): 15 s each on 16 vCPUs (AMD EPYC).", "r²SCAN single point, at the higher cutoff and on the finer mesh, in our DFT code, 7 runs (251 atoms): 42 to 68 s each on 16 vCPUs (AMD EPYC).", "relaxations in r²SCAN and then in HSE06, in our DFT code, 3 runs (81 atoms): 79 to 96 s each on 16 vCPUs (AMD EPYC).", "elastic bands in r²SCAN and then in HSE06, with their ends' relaxations, in our DFT code, 4 runs (81 atoms): 401 to 492 s each on 16 vCPUs (AMD EPYC).", "HSE06 single point, in our DFT code (81 atoms): 34 s on 16 vCPUs (AMD EPYC).", "r²SCAN single points that test a closed shell against spin-polarised states, in our DFT code (251 atoms): 308 s on 16 vCPUs (AMD EPYC).", "r²SCAN and HSE06 single points that test a closed shell against spin-polarised states, in our DFT code, 2 runs (81 atoms): 132 to 274 s each on 16 vCPUs (AMD EPYC)."]}